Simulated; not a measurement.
{"formula": "Fe(H2PO4)2·2H2O", "space_group": "P2_1/c", "property": "a calculation that gave no result", "of": {"calculation": "the peeling of one layer"}, "method": {"name": "the peeling of one layer, for the crystal as relaxed in r²SCAN+U+rVV10 (U = 2.5 eV on Fe)", "program": "The DFT code for the ground state"}, "notes": ["The remaining notes are on the crystal's structure and ground state.", "In our tests on oxides, the gap in r²SCAN with a U missed measured ones by 0.5 eV on average, and was about as often too wide as too narrow.", "r²SCAN+U+rVV10 can choose the wrong magnetic order, or give one to a crystal that really has none."], "structure": {"cell": {"a": 5.266, "b": 9.972, "c": 8.633, "beta": 124.17}, "sites": [["Fe", "2a", 0, 0, 0], ["H", "4e", 0.1207, 0.2226, 0.5043], ["H", "4e", 0.3977, 0.5757, 0.3321], ["H", "4e", 0.4066, 0.047, 0.7247], ["H", "4e", 0.453, 0.61, 0.0989], ["P", "4e", 0.0938, 0.7157, 0.842], ["O", "4e", 0.0247, 0.17, 0.8544], ["O", "4e", 0.1338, 0.6333, 0.3689], ["O", "4e", 0.1386, 0.1675, 0.6092], ["O", "4e", 0.4064, 0.6423, 0.9762], ["O", "4e", 0.48, 0.0357, 0.2114]], "relaxed_in": "r²SCAN+U+rVV10 (U = 2.5 eV on Fe)", "starting_structure": "a calculated one from the Materials Project"}, "ground_state": {"method": "r²SCAN+U+rVV10", "program": "dft", "energy_above_hull_meV_per_atom": 0, "magnetic_order": "antiferromagnetic"}, "notes_on_the_results": {"notes": ["One of the crystal's layers was to be taken out into vacuum, but its electrons with a U went into other orbitals than they fill in the crystal."]}, "run_times": {"this_calculation": ["r²SCAN+U+rVV10 single point, 3 runs (42 atoms, spin-polarised): from 61 s (63 k-points) to 5.1 min (9 k-points, cell with vacuum) on 16 vCPUs, summing to 9.7 min."]}}